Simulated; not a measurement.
{"formula": "InSe2", "space_group": "C2/m", "property": "electric field gradients and quadrupole couplings", "method": {"name": "r²SCAN+rVV10", "program": "dft", "known_error": "In our tests on 74 crystals, 83 quadrupole couplings of various elements lay typically 10% from the measured ones, and within 25% four times in five, though small ones can be far off."}, "notes": ["The gradients are for atoms at rest. Vzz is the tensor's principal value of largest size. A coupling is the size of eQVzz/h, for the isotope's tabulated quadrupole moment Q (Stone, IAEA, INDC(NDS)-0833, 2021). A site's number counts its element's sites in the structure's order.", "Spin–orbit coupling is left out, which can move the gradients at and beside In. In our tests it moved some heavy elements' by next to nothing, and Bi's in Bi₂Se₃ by over half."], "caution": "The crystal's structure or ground state is in some doubt; see the notes after the results.", "values": {"sites": {"In": {"Vzz_1e21_V_per_m2": 7.39, "asymmetry": 0.12, "Vzz_axis": "at 36° to its shortest bond (to Se)", "isotope": "115In", "quadrupole_coupling_size_MHz": 138, "highest_NQR_line_MHz": 22.9}, "Se1": {"Vzz_1e21_V_per_m2": -9.02, "asymmetry": 0.03}, "Se2": {"Vzz_1e21_V_per_m2": 48.3, "asymmetry": 0.08}}}, "structure": {"cell": {"a": 7.285, "b": 3.909, "c": 11.072, "beta": 96.51}, "sites": [["In", "4i", 0.0213, 0, 0.2512], ["Se", "4i", 0.3174, 0, 0.866], ["Se", "4i", 0.4055, 0, 0.4062]], "relaxed_in": "r²SCAN+rVV10", "starting_structure": "a calculated one from the Alexandria database"}, "ground_state": {"method": "r²SCAN+rVV10", "program": "dft", "energy_above_hull_meV_per_atom": 49, "magnetic_order": "none"}, "notes_on_the_results": {"notes": ["By Löwdin's projections, In's p orbital along the axis of Vzz holds 0.51 electrons, and the two across it 0.55 each on average. These counts move charge from anions to cations, so they compare only between sites with like neighbours, and to about 0.03 electron. In our tests an imbalance of under 0.2 electron followed the gradient poorly.", "The remaining notes are on the crystal's structure and ground state.", "In r²SCAN+rVV10, a gap as narrow as this crystal's is often half the real one, or less."]}, "run_times": {"this_property": ["r²SCAN+rVV10 single point with electric field gradients (6 atoms, 288 k-points): 15 s on 4 vCPUs (AMD EPYC).", "r²SCAN+rVV10 single point (6 atoms, 288 k-points): 19 s on 4 vCPUs (AMD EPYC).", "Together these used 2.3 vCPU-minutes."]}}